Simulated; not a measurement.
{"film": "amorphous SiO₂", "guest": "Mg", "method": "Plane-wave PAW DFT in our DFT code, at Γ, in fixed periodic cells with one added atom of the guest. Many starts were proposed by a learned potential, and r²SCAN found every structure here, with a cutoff of 330 eV, coarse grids and a held total spin. Energies are single points at those structures, with a free spin and the program's search for lower electronic states, in r²SCAN, r²SCAN+rVV10 and PBEsol at 570 eV, and in HSE06 and DD-PBE0 at 510 eV. (The cutoffs are smooth, and the program's warnings quote their upper ends, 10% higher.) Another method may prefer another site, spin or path than r²SCAN's. DD-PBE0 is PBE0 with 1/ε∞ of exact exchange, here 0.47. A full shell with a wide gap was tested for a magnetic state only in r²SCAN. There is no spin–orbit coupling, and no thermal or zero-point term. A cell's highest filled and lowest empty Kohn–Sham levels are given where they lie at the guest, shifted for its images, which can put them outside the gap.", "cells": "The film is modelled by 6 periodic cells, with no surface, which were chosen from 12 for a low energy, a wide gap and few dangling bonds. First the learned potential PET-MAD-S 1.6 quenched them from the melt at a median rate of about 80 K/ps, with springs to keep hot anions from pairing. r²SCAN, in an earlier build of our DFT code, then aged each by keeping whichever of over 100 local disturbances lowered it, and r²SCAN+rVV10 relaxed it to zero stress. This record uses 4 of them.", "check_against_measurements": "We found no measured energy of solution or charge level to check these against. Ten ions' bonds in silica, two silicate glasses and As₂Se₃ were a mean of 3.7% from those in X-ray absorption, and mostly too long, which missed our mark of 3%. The measured ions have compensating charges nearby, which these lack, and six are in a glass of another composition.", "known_errors": "Cells scatter by a median 0.14 eV, and in 10 trials another seed's first search moved the stablest energy by a mean of 0.15 eV (each about 6% of a typical one), and at worst by 0.65 eV. In cells four times as large, 9 energies at charge +1 moved by a mean of 0.02 eV (about 1%), 16 at +2 by 0.10 eV (2%), and 10 at higher charges by 0.25 eV (5%), and at worst by 0.53 eV. About a tenth of charged sites have a potential that is centred away from the guest, and can be further off. VASP's r²SCAN, at the same structures, differed from 21 energies of solution by a mean of 0.04 eV (1.5%). A search twice as hard found a site over 0.1 eV lower for 16 of 81 charges, and ended that much higher for 3. Real films have rarer and deeper sites, and other defects, than a few small cells do, and their density may differ.", "film_alone": {"atoms_in_a_cell": {"O": 72, "Si": 36}, "density_g_per_cm3": 2.24, "r²SCAN_permittivity_at_Γ_as_a_median_of_three_cells": {"static": 3.82, "optical": 2.14}, "gap_at_Γ_eV": {"r²SCAN": 6.39, "r²SCAN+rVV10": 6.27, "PBEsol": 5.66, "HSE06": 7.5, "DD-PBE0": 10.58}}, "definitions": "An energy of solution is that of moving one atom from its own crystal (hcp Mg, relaxed in each semilocal method on a dense mesh), or from the vacuum, to the lowest site found in a cell. Any electrons go to or from the middle of that method's gap. A real contact sets another Fermi level, and each eV higher adds the charge × 1 eV, so a negative energy needn't mean that the metal dissolves. A charge is the whole cell's, and needn't be the guest's oxidation state. Its images are corrected by Kumagai and Oba's scheme. Charges from 0 to +2 were tried. A learned potential relaxed over 100 starts in a cell, in its voids and its bonds, and at each charge r²SCAN relaxed the lowest few and some others. The guest replaces no atom, so a slow reaction with the film could end lower. A charge has values only if r²SCAN leaves no loose electron, hole or spin in the film in at least half of the cells, though the film's own bonds may take up or give a pair of electrons. A level under 0 or over the gap lies in a band. Two of the film's atoms count as bonded up to 0.33 Å over their covalent radii's sum, unless both are Si, Ge, B or P and they share two or more N, O or C neighbours. A bond is listed as broken or made only if their distance also changes by over 0.5 Å, and a metal's contacts with metals, Si or Ge aren't listed.", "stablest_charge_at_mid-gap": {"r²SCAN": "+2", "r²SCAN+rVV10": "+2", "PBEsol": "+2", "HSE06": "+2", "DD-PBE0": "+2"}, "its_mean_energy_of_solution_eV": {"from_its_crystal": {"r²SCAN": -0.04, "r²SCAN+rVV10": -0.24, "PBEsol": 0.01}, "from_the_free_atom": {"r²SCAN": -1.75, "r²SCAN+rVV10": -2.05, "PBEsol": -1.7, "HSE06": -1.99, "DD-PBE0": -2.81}}, "mean_charge_levels_over_the_valence_edge_eV": {"r²SCAN": {"+2/0": 3.44}, "r²SCAN+rVV10": {"+2/0": 3.42}, "PBEsol": {"+2/0": 3.06}, "HSE06": {"+2/0": 4.31}, "DD-PBE0": {"+2/0": 6.33}}, "methods_agree_on": {"the_stablest_charge": true, "the_sign_from_its_crystal": false, "the_sign_from_the_free_atom": true}, "by_charge": {"0": {"mean_from_its_crystal_eV": {"r²SCAN": 0.44, "r²SCAN+rVV10": 0.34, "PBEsol": 0.48}, "mean_from_the_free_atom_eV": {"r²SCAN": -1.27, "r²SCAN+rVV10": -1.48, "PBEsol": -1.23, "HSE06": -0.86, "DD-PBE0": -0.73}, "r²SCAN_lowest_sites": {"cell 1": {"from_its_crystal_eV": 0.21, "film's_bonds_changed": {"broken": {"Si–O": 1}}, "neighbours_Å": "O 1.80, O 1.96, O 2.02, O 2.07", "guest's_Bader_charge_e": 1.77, "cell's_moment_μB": 0, "highest_filled_level": {"over_the_film's_valence_edge_eV": 2.6, "share_on_the_guest": 0.01}, "atoms_within_3.6_Å_of_the_guest_xyz": "O -1.61 -0.35 -0.71; O 0.55 1.06 1.55; O 1.25 1.36 -0.83; O 0.99 -1.82 -0.06; Si 2.11 1.58 0.75; O 2.74 -0.01 0.70; Si 2.66 -1.43 -0.02; Si -3.17 -0.49 -0.67; Si 0.46 -3.11 -1.01; Si 1.56 1.68 -2.40; O 0.79 0.50 -3.20; Si 0.26 1.30 3.14; O -1.86 -1.69 2.32"}, "cell 2": {"from_its_crystal_eV": 0.63, "film's_bonds_changed": {"broken": {"Si–O": 1}}, "neighbours_Å": "O 1.85, O 2.01, O 2.09, O 2.15", "guest's_Bader_charge_e": 1.77, "cell's_moment_μB": 0, "highest_filled_level": {"over_the_film's_valence_edge_eV": 2.91, "share_on_the_guest": 0.01}, "atoms_within_3.6_Å_of_the_guest_xyz": "O -0.06 1.84 0.12; O 0.99 -1.11 -1.35; O -1.38 -1.30 -0.87; O -0.38 -0.96 1.89; O -2.71 -0.31 0.89; Si -0.41 -1.80 -2.25; Si -2.93 -0.88 -0.62; O 2.73 1.28 -0.83; Si -2.04 -1.18 2.06; Si -1.04 3.07 0.05; Si 2.21 -2.16 -1.04; O -0.97 -0.42 -3.13; Si 0.74 -1.82 2.81; O 2.17 -1.16 2.50"}, "cell 3": {"from_its_crystal_eV": 0.52, "film's_bonds_changed": {"broken": {"Si–O": 2}}, "neighbours_Å": "O 1.85, O 1.87, O 2.17, O 2.21", "guest's_Bader_charge_e": 1.77, "cell's_moment_μB": 0, "atoms_within_3.6_Å_of_the_guest_xyz": "O -1.06 -1.15 0.99; O 1.82 -0.35 -0.28; O -0.08 2.15 -0.31; O -0.79 0.52 -2.00; Si -0.61 2.17 -1.87; Si 2.55 -1.74 -0.17; O 0.70 0.84 3.01; Si 1.28 3.00 0.17; Si -1.72 -1.71 2.29; Si -2.11 -0.28 -2.59; O -3.01 -0.71 -1.33; O 2.05 -2.58 1.14; O 2.49 2.37 -0.65"}, "cell 4": {"from_its_crystal_eV": 0.42, "film's_bonds_changed": {"broken": {"Si–O": 1}}, "neighbours_Å": "O 1.84, O 1.96, O 2.16, O 2.19, O 2.28", "guest's_Bader_charge_e": 1.78, "cell's_moment_μB": 0, "highest_filled_level": {"over_the_film's_valence_edge_eV": 3.55, "share_on_the_guest": 0.0}, "atoms_within_3.6_Å_of_the_guest_xyz": "O 0.73 1.18 -1.21; O -0.74 -1.30 -1.27; O -1.99 0.82 0.22; O -0.03 1.56 1.54; O 0.68 -1.20 1.81; Si -1.59 2.01 1.29; Si -1.37 -2.72 -0.81; Si -1.18 -0.50 -2.93; O -0.96 -2.98 0.74; Si 1.41 2.04 2.17; Si 0.04 -2.75 1.95; Si 1.58 1.94 -2.27; Si -3.12 0.94 -1.01; O -2.64 0.12 -2.26; O 2.47 2.34 1.02; Si 1.26 -0.64 3.30"}}}, "+1": {"mean_from_its_crystal_eV": {"r²SCAN": 0.4, "r²SCAN+rVV10": 0.25, "PBEsol": 0.64}, "mean_from_the_free_atom_eV": {"r²SCAN": -1.31, "r²SCAN+rVV10": -1.56, "PBEsol": -1.08, "HSE06": -1.13, "DD-PBE0": -1.52}, "r²SCAN_lowest_sites": {"cell 1": {"from_its_crystal_eV": 0.53, "charge_correction_in_that_eV": 0.39, "film's_bonds_changed": {"broken": {"Si–O": 1}}, "neighbours_Å": "O 1.82, O 2.03, O 2.05, O 2.10", "guest's_Bader_charge_e": 1.77, "cell's_moment_μB": 1.0, "guest's_Hirshfeld_moment_μB": 0.01, "highest_filled_level": {"over_the_film's_valence_edge_eV": 0.73, "share_on_the_guest": 0.01}, "lowest_empty_level": {"over_the_film's_valence_edge_eV": 3.59, "share_on_the_guest": 0.01}, "atoms_within_3.6_Å_of_the_guest_xyz": "O -1.06 0.36 -1.43; O 0.88 1.69 0.71; O 1.43 -1.22 -0.82; O -1.25 -0.95 1.39; O -0.12 0.78 2.90; Si -2.63 0.26 -1.51; Si 2.23 2.09 -0.24; Si -0.72 -0.72 2.97; Si 0.73 2.02 2.34; O 3.11 0.71 -0.16; Si -2.57 -1.79 0.74; Si 0.93 -2.44 -1.90; O 1.66 2.21 -1.74; Si 3.07 -0.74 -0.87; O -3.16 -0.90 -0.45; O -0.63 -2.86 -1.78"}, "cell 2": {"from_its_crystal_eV": 0.65, "charge_correction_in_that_eV": 0.44, "film's_bonds_changed": {"broken": {"Si–O": 1}}, "neighbours_Å": "O 1.84, O 2.07, O 2.17, O 2.19, O 2.24", "guest's_Bader_charge_e": 1.78, "cell's_moment_μB": 1.0, "guest's_Hirshfeld_moment_μB": 0.01, "highest_filled_level": {"over_the_film's_valence_edge_eV": 2.0, "share_on_the_guest": 0.0}, "lowest_empty_level": {"over_the_film's_valence_edge_eV": 4.59, "share_on_the_guest": 0.02}, "atoms_within_3.6_Å_of_the_guest_xyz": "O -1.56 -0.10 -0.97; O 0.58 -1.43 1.39; O 1.63 1.28 0.65; O -1.39 0.07 1.69; O 1.04 1.02 -1.70; Si -0.48 -0.91 2.61; Si 1.66 2.21 -0.75; Si -3.01 0.34 1.17; Si -2.22 -0.08 -2.40; O 1.36 -1.35 -2.74; Si 3.03 0.72 1.40; Si 1.39 0.22 -3.12; O 0.60 3.38 -0.69; Si 1.64 -2.73 1.52"}, "cell 3": {"from_its_crystal_eV": 0.49, "charge_correction_in_that_eV": 0.42, "film's_bonds_changed": {"broken": {"Si–O": 1}}, "neighbours_Å": "O 1.83, O 2.11, O 2.12, O 2.13, O 2.17", "guest's_Bader_charge_e": 1.77, "cell's_moment_μB": 1.0, "highest_filled_level": {"over_the_film's_valence_edge_eV": 0.86, "share_on_the_guest": 0.0}, "lowest_empty_level": {"over_the_film's_valence_edge_eV": 3.74, "share_on_the_guest": 0.01}, "atoms_within_3.6_Å_of_the_guest_xyz": "O 0.69 -1.51 -0.76; O 0.01 0.21 2.10; O -1.98 0.32 0.69; O 1.80 1.04 -0.48; O -0.37 1.55 -1.47; Si -1.59 0.63 2.25; Si 1.23 1.73 -1.87; O -2.64 0.28 -1.66; Si 2.04 -2.15 -1.28; O 2.53 0.53 1.98; Si -3.26 -0.14 -0.23; Si -1.86 1.60 -2.19; Si 2.99 1.29 0.63; Si 1.39 0.20 3.07"}, "cell 4": {"from_its_crystal_eV": -0.05, "charge_correction_in_that_eV": 0.44, "film's_bonds_changed": {"broken": {"Si–O": 1}}, "neighbours_Å": "O 1.86, O 2.04, O 2.12, O 2.18, O 2.21", "guest's_Bader_charge_e": 1.78, "cell's_moment_μB": 1.0, "guest's_Hirshfeld_moment_μB": 0.01, "highest_filled_level": {"over_the_film's_valence_edge_eV": 1.42, "share_on_the_guest": 0.0}, "lowest_empty_level": {"over_the_film's_valence_edge_eV": 4.11, "share_on_the_guest": 0.01}, "atoms_within_3.6_Å_of_the_guest_xyz": "O 0.57 1.02 -1.45; O -0.80 -1.31 -1.35; O -0.03 1.56 1.44; O -2.01 0.83 0.16; O 0.67 -1.19 1.74; Si -1.60 2.04 1.23; Si -1.26 -0.56 -2.81; O -0.96 -2.95 0.68; Si -1.41 -2.77 -0.86; Si 1.40 2.04 2.09; Si 0.04 -2.75 1.90; Si 1.51 1.89 -2.37; Si -3.15 1.01 -1.04; O 2.45 2.32 0.92; O -2.58 0.30 -2.36; Si 1.25 -0.63 3.24"}}}, "+2": {"mean_from_its_crystal_eV": {"r²SCAN": -0.04, "r²SCAN+rVV10": -0.24, "PBEsol": 0.01}, "mean_from_the_free_atom_eV": {"r²SCAN": -1.75, "r²SCAN+rVV10": -2.05, "PBEsol": -1.7, "HSE06": -1.99, "DD-PBE0": -2.81}, "r²SCAN_lowest_sites": {"cell 1": {"from_its_crystal_eV": 0.24, "charge_correction_in_that_eV": 1.7, "film's_bonds_changed": "none", "neighbours_Å": "O 1.99, O 2.06, O 2.07, O 2.11, O 2.15", "guest's_Bader_charge_e": 1.78, "cell's_moment_μB": 0, "atoms_within_3.6_Å_of_the_guest_xyz": "O -1.41 -1.03 0.95; O -1.42 1.47 -0.26; O -0.75 -0.14 -1.93; O 1.98 -0.15 -0.71; O 1.14 1.69 0.68; Si 2.21 1.50 -0.55; Si -1.63 1.25 -1.88; Si -0.71 -2.37 1.68; O 0.18 -3.01 0.50; O 0.52 0.90 3.00; Si 0.58 2.26 2.15; Si -0.46 -1.54 -2.78; Si 2.39 -1.55 -1.55; Si -3.01 -0.47 1.14; Si -2.15 2.26 1.01; O 1.10 -1.85 -2.48; O 0.27 -1.73 2.78; O 1.63 2.18 -1.88; O -0.92 2.80 1.89; O -2.92 1.03 1.73"}, "cell 2": {"from_its_crystal_eV": -0.19, "charge_correction_in_that_eV": 1.68, "film's_bonds_changed": "none", "neighbours_Å": "O 2.00, O 2.04, O 2.05, O 2.14, O 2.24, O 2.55", "guest's_Bader_charge_e": 1.78, "cell's_moment_μB": 0, "atoms_within_3.6_Å_of_the_guest_xyz": "O -0.37 -0.89 -1.75; O 1.85 -0.68 0.54; O -1.45 1.39 -0.39; O -0.19 -1.49 1.53; O -0.41 1.30 1.78; O 1.34 0.97 -1.94; Si 1.36 -1.26 2.01; Si 0.16 0.28 -2.84; Si -1.84 1.87 1.15; O -2.70 -1.48 1.06; Si -1.64 -1.91 2.22; Si -2.02 1.99 -1.86; O 1.41 -0.09 3.08; Si 3.10 -1.33 -0.36; Si -0.99 -2.38 -2.21; O -1.18 1.18 -2.98; Si 0.56 1.29 3.14; O -0.58 -3.36 -1.02"}, "cell 3": {"from_its_crystal_eV": -0.03, "charge_correction_in_that_eV": 1.64, "film's_bonds_changed": "none", "neighbours_Å": "O 1.98, O 2.06, O 2.07, O 2.08, O 2.39, O 2.63", "guest's_Bader_charge_e": 1.78, "cell's_moment_μB": 0, "atoms_within_3.6_Å_of_the_guest_xyz": "O -0.58 1.05 1.58; O -0.98 -1.71 -0.57; O -0.23 1.18 -1.68; O 2.03 0.30 0.37; O 1.39 -1.53 -1.20; O -2.58 -0.15 0.51; Si 0.00 -2.08 -1.86; Si 2.66 -1.10 -0.28; Si -2.25 0.81 1.79; Si -2.62 -1.60 -0.27; Si 2.49 1.92 0.33; Si 0.29 2.78 -1.50; O -0.43 -1.08 -3.04; O 1.80 2.52 -1.00; Si 0.42 2.11 2.47; Si -0.29 0.51 -3.22; O 0.81 -2.03 2.45; O -0.56 3.38 -0.27; O 1.73 2.50 1.61"}, "cell 4": {"from_its_crystal_eV": -0.19, "charge_correction_in_that_eV": 1.66, "film's_bonds_changed": "none", "neighbours_Å": "O 1.98, O 2.02, O 2.06, O 2.13, O 2.44", "guest's_Bader_charge_e": 1.79, "cell's_moment_μB": 0, "atoms_within_3.6_Å_of_the_guest_xyz": "O -0.66 -1.29 -1.35; O 0.05 1.70 1.09; O 0.69 -1.12 1.58; O -1.92 0.91 -0.08; O 0.29 0.76 -2.30; Si -1.56 2.16 0.95; Si -0.90 -0.35 -2.71; O -0.95 -2.93 0.64; Si 1.47 2.19 1.81; Si -1.35 -2.76 -0.90; Si 0.10 -2.69 1.82; Si 1.32 -0.50 3.05; O 1.98 0.90 2.65; Si -3.07 1.04 -1.29; O -2.36 0.32 -2.56; O 2.54 2.40 0.64"}}}}, "run_times": ["the guest's starting places, by geometry alone, 4 runs: 7 to 8 s each on 4 vCPUs (AMD EPYC).", "relaxations with a learned potential, and not DFT, 24 runs (109 atoms): 5 to 25 s each on one shared H100.", "relaxations at each charge, in r²SCAN at the searches' cutoff, in our DFT code, 4 runs (109 atoms): 884 to 1,814 s each on 8 vCPUs (AMD EPYC).", "single points in r²SCAN, then r²SCAN+rVV10, then PBEsol, with the search for lower states, in our DFT code, 16 runs (108 to 109 atoms): 39 to 228 s each on 8 vCPUs (AMD EPYC).", "single points in HSE06, then DD-PBE0, with the search for lower states, in our DFT code, 16 runs (108 to 109 atoms): 13 to 28 s each on one H200.", "relaxations of the film with the guest taken out, in r²SCAN at the searches' cutoff, in our DFT code, 4 runs (108 atoms): 261 to 366 s each on 4 vCPUs (AMD EPYC).", "the free atom in r²SCAN, in our DFT code (1 atoms): 39 s on 8 vCPUs (AMD EPYC).", "the free atom in r²SCAN+rVV10, in our DFT code (1 atoms): 51 s on 8 vCPUs (AMD EPYC).", "the free atom in PBEsol, in our DFT code (1 atoms): 7 s on 8 vCPUs (AMD EPYC).", "the free atom in HSE06, in our DFT code (1 atoms): 27 s on 8 vCPUs (AMD EPYC).", "the free atom in DD-PBE0, in our DFT code (1 atoms): 28 s on 8 vCPUs (AMD EPYC).", "the guest's own crystal, relaxed in r²SCAN, in our DFT code (2 atoms): 18 s on 8 vCPUs (AMD EPYC).", "the guest's own crystal, relaxed in r²SCAN+rVV10, in our DFT code (2 atoms): 13 s on 8 vCPUs (AMD EPYC).", "the guest's own crystal, relaxed in PBEsol, in our DFT code (2 atoms): 9 s on 8 vCPUs (AMD EPYC)."]}